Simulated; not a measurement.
{"formula": "Ti3ZnN", "space_group": "Pm-3m", "property": "optical response and colour of a metal", "method": {"name": "r²SCAN", "program": "dft", "known_error": "In our tests on 21 metals, its reflectance near 633 nm missed the measured one by 4 percentage points in the median, but by 19 to 28 in copper, TiN and AuAl₂, and in an earlier test by 38 in VN."}, "notes": ["The spectrum is that of independent particles, without local fields or spin–orbit coupling. The free electrons' damping isn't calculated, but taken as 0.1 eV. The transitions between bands are smeared by 0.1 eV, and their lifetimes, which would smooth peaks and dips, are left out.", "A reflectance is a flat surface's at normal incidence, and the colour is that of its mirror reflection in daylight. They and ε are means over polarisations. The film is free-standing and has that mean ε, and the sunlight is AM1.5G. The sphere is far smaller than the wavelength, and a value for a range is a mean over photon energy. The dip is the lowest clear local minimum from 390 to 750 nm, and its place is only rough.", "The lowest plasmon is taken as the first energy at which ε₁ rises through zero with an ε₂ under 2, or under 5 if that zero is sharp. The strongest peak of energy loss can lie far higher. Over 8 eV ε₁ often grazes zero, so the plasmon can be many eV wide, and another zero could have counted. Its energy hasn't been tested against measurement."], "values": {"unscreened_plasma_energy_of_free_electrons_eV": 3.13, "lowest_plasmon_eV": 15.37, "interband_onset_eV": null, "reflectance_percent": {"450 nm": 56, "550 nm": 50, "633 nm": 56, "650 nm": 57}, "permittivity_at_633_nm": {"ε1": 2.2, "ε2": 25}, "dip_in_reflectance": {"wavelength_nm": 560, "reflectance_percent": 49}, "interband_ε2": {"0.5 eV": 26, "0.75 eV": 27, "1 eV": 20, "1.25 eV": 18, "1.5 eV": 25, "2 eV": 23, "3 eV": 11, "5 eV": 6.3}, "colour_CIELAB": {"L*": 78, "a*": 0, "b*": -3, "C*": 3}, "sunlight_absorbed_by_an_opaque_piece_percent": 47, "daylight_through_a_10_nm_film_percent": 20, "absorption_of_a_small_sphere_in_water_um2_per_um3": {"400 to 700 nm": 14, "700 to 1350 nm": 3.9}, "mean_interband_ε2_from_800_to_2500_nm": 23}, "structure": {"cell": {"a": 4.086}, "sites": [["Ti", "3c", 0, 0.5, 0.5], ["Zn", "1a", 0, 0, 0], ["N", "1b", 0.5, 0.5, 0.5]], "relaxed_in": "r²SCAN", "starting_structure": "a calculated one from the Alexandria database"}, "ground_state": {"method": "r²SCAN", "program": "dft", "energy_above_hull_meV_per_atom": 23, "magnetic_order": "none"}, "notes_on_the_results": {"notes": ["The mean ε₁ first rises through zero at 0.46 eV, but with an ε₂ of 33 that is too damped to count as a plasmon. The lowest zero that is sharp, or has little loss, is the plasmon at 15.37 eV.", "Up to 8 eV, the mean ε₂ of the transitions between bands has local peaks of 30 at 0.6 eV, 31 at 1.8 eV, 29 at 2.4 eV and 13 at 6.0 eV. It is already over 1 at 0.3 eV, the lowest energy that is looked at, so no onset is given. A clear window, in which it stays under 1 just above the plasmon, is looked for only where the plasmon lies under 5 eV.", "Between 0.5 and 5 eV, a small sphere of it in water absorbs with its most prominent peak at 4.88 eV, where its cross-section for each volume is 58 μm² per μm³ and ε is 0.38 + 6.8i. The sphere's plasmon needs ε₁ near −3.5 and a small ε₂.", "The remaining notes are on the crystal's structure and ground state.", "The crystal lies 23 meV per atom above another structure of this formula, one from the Materials Project in space group Cmcm."]}, "run_times": {"this_property": ["r²SCAN single point with independent-particle optics (5 atoms, 864 k-points, 37 empty bands): 82 s on 4 vCPUs (AMD EPYC)."]}}